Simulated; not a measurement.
{"material": "amorphous Nb₀.₈Hf₀.₂O₂.₀₆N₀.₂₃ on GaN", "family": "amorphous insulators on GaN and silicon carbide", "design": {"channel": "GaN", "host": "Nb", "guest": "Hf", "share": 0.2, "nitrogen": 0.1}, "what": "one periodic stack of amorphous Nb₀.₈Hf₀.₂O₂.₀₆N₀.₂₃ and GaN(0001), with two interfaces", "formula": "Ga120Hf6Nb24H18N128O69", "method": "Quenched from the melt with the learned potential PET-MAD, and partly relaxed in r²SCAN with the channel's inner planes held. The barriers use this stack's line-up, HSE06 edges for the channel, and dielectric-dependent PBE0 edges for the vibrating glass. The channel is two mirrored halves, whose backs are capped with hydrogen and face each other across a gap.", "check_against_measurements": {"summary": "Barriers for holes were compared with 18 photoemission values from three groups, mostly of simple oxides on GaN. A change of insulator within one group's values was 0.63 eV off, against 1.03 eV for predicting no change, but among the metal oxides alone it was hardly better than predicting no change. Barriers for electrons failed the same check (1.6 eV off, no better than no change), and oxynitrides, the interface's own dipole and the other properties are unchecked.", "properties": {"barrier for holes": {"bar": "missed, with an error in a change of 0.63 eV, where 0.5 was allowed and predicting no change gives 1.03", "least_change_taken_as_resolved": "0.65 eV"}}, "failed": {"barrier for electrons": "an error in a change of 1.63 eV, against a bar of 0.50 and 1.60 for predicting no change"}}, "known_limit": "Against 12 measured cases on GaN and SiC, ten of this method's conduction edges were within about 0.8 eV, as often high as low. MgO's was about 3 eV too low, and that of an oxide of Al and Ti 1.5 eV too high. So a change in the barrier for electrons between insulators was no better than predicting none.", "caveats": ["By our own rule, a cell is partly crystallised if its cations' strongest Bragg peak is over half a perfect crystal's. Glassy ones have 0.15 to 0.4 of it, and some lie between.", "The hybrid's gaps of these glasses can miss those of real films by about 2 eV either way. Silica's is 9.9 eV against a measured 8.9 (Afanas'ev and Stesmans, 2000), and MgO's barriers on GaN are 2.3 eV for holes and 0.1 for electrons, against a measured 1.2 and 2.8 (Supardan and colleagues, 2019)."], "quench_ps": 13.8, "partly_crystallised": false, "strongest_bragg_peak_of_the_cations": 0.354, "barriers_ev": {"electrons": 0.617, "holes": 0.513}, "r2scan_gap_at_one_k_point_ev": 0.022, "largest_force_left_ev_angstrom": 0.049, "structure_from_learned_potential": {"lattice_angstrom": [[9.567, 5.524, 0.0], [-9.567, 5.524, 0.0], [0.0, 0.0, 48.063]], "sites_fractional": [["Ga", 0.0051, 0.5077, 0.5811], ["Ga", 0.1678, 0.8348, 0.5849], ["Ga", 0.0009, 0.0055, 0.5854], ["Ga", 0.1678, 0.341, 0.5835], ["Ga", 0.3372, 0.6737, 0.5824], ["Ga", 0.3352, 0.171, 0.5766], ["Ga", 0.5012, 0.5052, 0.5832], ["Ga", 0.6742, 0.8443, 0.5838], ["Ga", 0.5015, 0.0029, 0.5837], ["Ga", 0.6678, 0.3373, 0.5834], ["Ga", 0.8379, 0.6705, 0.5842], ["Ga", 0.8382, 0.1752, 0.5853], ["N", 0.1723, 0.6743, 0.5695], ["N", 0.3337, 0.0026, 0.5708], ["N", 0.1681, 0.1725, 0.5713], ["N", 0.3351, 0.505, 0.57], ["N", 0.5042, 0.8382, 0.5698], ["N", 0.5019, 0.3387, 0.5699], ["N", 0.6704, 0.6723, 0.5718], ["N", 0.8393, 0.01, 0.5702], ["N", 0.6687, 0.1705, 0.5718], ["N", 0.8343, 0.5029, 0.57], ["N", 0.0033, 0.8397, 0.5719], ["N", 0.0018, 0.3376, 0.5701], ["Ga", 0.1678, 0.6678, 0.5292], ["Ga", 0.3332, 0.9981, 0.5291], ["Ga", 0.1645, 0.167, 0.5292], ["Ga", 0.3333, 0.5007, 0.5294], ["Ga", 0.5008, 0.8337, 0.5295], ["Ga", 0.5019, 0.3356, 0.5286], ["Ga", 0.6676, 0.6681, 0.5302], ["Ga", 0.834, 0.0016, 0.5299], ["Ga", 0.6676, 0.167, 0.5302], ["Ga", 0.8335, 0.5007, 0.5294], ["Ga", 0.0005, 0.8343, 0.5304], ["Ga", 0.9995, 0.3331, 0.5295], ["N", 0.0, 0.5, 0.5164], ["N", 0.1667, 0.8333, 0.5164], ["N", 0.0, 0.0, 0.5164], ["N", 0.1667, 0.3333, 0.5164], ["N", 0.3333, 0.6667, 0.5164], ["N", 0.3333, 0.1667, 0.5164], ["N", 0.5, 0.5, 0.5164], ["N", 0.6667, 0.8333, 0.5164], ["N", 0.5, 0.0, 0.5164], ["N", 0.6667, 0.3333, 0.5164], ["N", 0.8333, 0.6667, 0.5164], ["N", 0.8333, 0.1667, 0.5164], ["Ga", 0.0, 0.5, 0.4757], ["Ga", 0.1667, 0.8333, 0.4757], ["Ga", 0.0, 0.0, 0.4757], ["Ga", 0.1667, 0.3333, 0.4757], ["Ga", 0.3333, 0.6667, 0.4757], ["Ga", 0.3333, 0.1667, 0.4757], ["Ga", 0.5, 0.5, 0.4757], ["Ga", 0.6667, 0.8333, 0.4757], ["Ga", 0.5, 0.0, 0.4757], ["Ga", 0.6667, 0.3333, 0.4757], ["Ga", 0.8333, 0.6667, 0.4757], ["Ga", 0.8333, 0.1667, 0.4757], ["N", 0.1667, 0.6667, 0.4624], ["N", 0.3333, 1.0, 0.4624], ["N", 0.1667, 0.1667, 0.4624], ["N", 0.3333, 0.5, 0.4624], ["N", 0.5, 0.8333, 0.4624], ["N", 0.5, 0.3333, 0.4624], ["N", 0.6667, 0.6667, 0.4624], ["N", 0.8333, 1.0, 0.4624], ["N", 0.6667, 0.1667, 0.4624], ["N", 0.8333, 0.5, 0.4624], ["N", 0.0, 0.8333, 0.4624], ["N", 1.0, 0.3333, 0.4624], ["Ga", 0.1667, 0.6667, 0.4217], ["Ga", 0.3333, 1.0, 0.4217], ["Ga", 0.1667, 0.1667, 0.4217], ["Ga", 0.3333, 0.5, 0.4217], ["Ga", 0.5, 0.8333, 0.4217], ["Ga", 0.5, 0.3333, 0.4217], ["Ga", 0.6667, 0.6667, 0.4217], ["Ga", 0.8333, 1.0, 0.4217], ["Ga", 0.6667, 0.1667, 0.4217], ["Ga", 0.8333, 0.5, 0.4217], ["Ga", 0.0, 0.8333, 0.4217], ["Ga", 1.0, 0.3333, 0.4217], ["N", 0.0, 0.5, 0.4083], ["N", 0.1667, 0.8333, 0.4083], ["N", 0.0, 0.0, 0.4083], ["N", 0.1667, 0.3333, 0.4083], ["N", 0.3333, 0.6667, 0.4083], ["N", 0.3333, 0.1667, 0.4083], ["N", 0.5, 0.5, 0.4083], ["N", 0.6667, 0.8333, 0.4083], ["N", 0.5, 0.0, 0.4083], ["N", 0.6667, 0.3333, 0.4083], ["N", 0.8333, 0.6667, 0.4083], ["N", 0.8333, 0.1667, 0.4083], ["Ga", 0.0, 0.5, 0.3676], ["Ga", 0.1667, 0.8333, 0.3676], ["Ga", 0.0, 0.0, 0.3676], ["Ga", 0.1667, 0.3333, 0.3676], ["Ga", 0.3333, 0.6667, 0.3676], ["Ga", 0.3333, 0.1667, 0.3676], ["Ga", 0.5, 0.5, 0.3676], ["Ga", 0.6667, 0.8333, 0.3676], ["Ga", 0.5, 0.0, 0.3676], ["Ga", 0.6667, 0.3333, 0.3676], ["Ga", 0.8333, 0.6667, 0.3676], ["Ga", 0.8333, 0.1667, 0.3676], ["N", 0.1667, 0.6667, 0.3543], ["N", 0.3333, 1.0, 0.3543], ["N", 0.1667, 0.1667, 0.3543], ["N", 0.3333, 0.5, 0.3543], ["N", 0.5, 0.8333, 0.3543], ["N", 0.5, 0.3333, 0.3543], ["N", 0.6667, 0.6667, 0.3543], ["N", 0.8333, 1.0, 0.3543], ["N", 0.6667, 0.1667, 0.3543], ["N", 0.8333, 0.5, 0.3543], ["N", 0.0, 0.8333, 0.3543], ["N", 1.0, 0.3333, 0.3543], ["H", 0.3333, 1.0, 0.3331], ["H", 0.1667, 0.1667, 0.3331], ["H", 0.3333, 0.5, 0.3331], ["H", 0.5, 0.8333, 0.3331], ["H", 0.6667, 0.6667, 0.3331], ["H", 0.6667, 0.1667, 0.3331], ["H", 0.8333, 0.5, 0.3331], ["H", 0.0, 0.8333, 0.3331], ["H", 1.0, 0.3333, 0.3331], ["Ga", 0.9921, 0.4995, 0.9982], ["Ga", 0.165, 0.8339, 0.999], ["Ga", 0.0014, 0.0009, 0.0015], ["Ga", 0.1632, 0.3303, 0.0016], ["Ga", 0.3301, 0.661, 0.9974], ["Ga", 0.3338, 0.1696, 0.0006], ["Ga", 0.5033, 0.5014, 0.0043], ["Ga", 0.6692, 0.8343, 0.9986], ["Ga", 0.4957, 0.9988, 0.0002], ["Ga", 0.6631, 0.3301, 0.0025], ["Ga", 0.8311, 0.6678, 0.0015], ["Ga", 0.8305, 0.1638, 0.0025], ["N", 0.1643, 0.664, 0.0111], ["N", 0.331, 0.0004, 0.0134], ["N", 0.1676, 0.1675, 0.014], ["N", 0.332, 0.4989, 0.0133], ["N", 0.4969, 0.8299, 0.0108], ["N", 0.4982, 0.331, 0.0152], ["N", 0.6678, 0.6709, 0.0147], ["N", 0.8332, 0.9997, 0.0142], ["N", 0.6626, 0.1627, 0.0146], ["N", 0.8291, 0.4994, 0.0137], ["N", 0.0002, 0.8322, 0.0139], ["N", 0.9971, 0.3356, 0.0127], ["Ga", 0.1665, 0.6664, 0.0529], ["Ga", 0.333, 1.0, 0.0539], ["Ga", 0.1672, 0.1666, 0.0544], ["Ga", 0.3329, 0.5005, 0.0542], ["Ga", 0.4998, 0.8326, 0.0529], ["Ga", 0.4995, 0.3322, 0.0551], ["Ga", 0.6678, 0.6683, 0.0547], ["Ga", 0.8331, 0.9993, 0.0543], ["Ga", 0.6656, 0.1657, 0.0547], ["Ga", 0.8334, 0.5002, 0.0542], ["Ga", 0.0007, 0.8333, 0.0542], ["Ga", 0.9995, 0.3343, 0.0539], ["N", 0.0, 0.5, 0.0674], ["N", 0.1667, 0.8333, 0.0674], ["N", 0.0, 0.0, 0.0674], ["N", 0.1667, 0.3333, 0.0674], ["N", 0.3333, 0.6667, 0.0674], ["N", 0.3333, 0.1667, 0.0674], ["N", 0.5, 0.5, 0.0674], ["N", 0.6667, 0.8333, 0.0674], ["N", 0.5, 0.0, 0.0674], ["N", 0.6667, 0.3333, 0.0674], ["N", 0.8333, 0.6667, 0.0674], ["N", 0.8333, 0.1667, 0.0674], ["Ga", 0.0, 0.5, 0.1081], ["Ga", 0.1667, 0.8333, 0.1081], ["Ga", 0.0, 0.0, 0.1081], ["Ga", 0.1667, 0.3333, 0.1081], ["Ga", 0.3333, 0.6667, 0.1081], ["Ga", 0.3333, 0.1667, 0.1081], ["Ga", 0.5, 0.5, 0.1081], ["Ga", 0.6667, 0.8333, 0.1081], ["Ga", 0.5, 0.0, 0.1081], ["Ga", 0.6667, 0.3333, 0.1081], ["Ga", 0.8333, 0.6667, 0.1081], ["Ga", 0.8333, 0.1667, 0.1081], ["N", 0.1667, 0.6667, 0.1214], ["N", 0.3333, 1.0, 0.1214], ["N", 0.1667, 0.1667, 0.1214], ["N", 0.3333, 0.5, 0.1214], ["N", 0.5, 0.8333, 0.1214], ["N", 0.5, 0.3333, 0.1214], ["N", 0.6667, 0.6667, 0.1214], ["N", 0.8333, 1.0, 0.1214], ["N", 0.6667, 0.1667, 0.1214], ["N", 0.8333, 0.5, 0.1214], ["N", 0.0, 0.8333, 0.1214], ["N", 1.0, 0.3333, 0.1214], ["Ga", 0.1667, 0.6667, 0.1621], ["Ga", 0.3333, 1.0, 0.1621], ["Ga", 0.1667, 0.1667, 0.1621], ["Ga", 0.3333, 0.5, 0.1621], ["Ga", 0.5, 0.8333, 0.1621], ["Ga", 0.5, 0.3333, 0.1621], ["Ga", 0.6667, 0.6667, 0.1621], ["Ga", 0.8333, 1.0, 0.1621], ["Ga", 0.6667, 0.1667, 0.1621], ["Ga", 0.8333, 0.5, 0.1621], ["Ga", 0.0, 0.8333, 0.1621], ["Ga", 1.0, 0.3333, 0.1621], ["N", 0.0, 0.5, 0.1754], ["N", 0.1667, 0.8333, 0.1754], ["N", 0.0, 0.0, 0.1754], ["N", 0.1667, 0.3333, 0.1754], ["N", 0.3333, 0.6667, 0.1754], ["N", 0.3333, 0.1667, 0.1754], ["N", 0.5, 0.5, 0.1754], ["N", 0.6667, 0.8333, 0.1754], ["N", 0.5, 0.0, 0.1754], ["N", 0.6667, 0.3333, 0.1754], ["N", 0.8333, 0.6667, 0.1754], ["N", 0.8333, 0.1667, 0.1754], ["Ga", 0.0, 0.5, 0.2161], ["Ga", 0.1667, 0.8333, 0.2161], ["Ga", 0.0, 0.0, 0.2161], ["Ga", 0.1667, 0.3333, 0.2161], ["Ga", 0.3333, 0.6667, 0.2161], ["Ga", 0.3333, 0.1667, 0.2161], ["Ga", 0.5, 0.5, 0.2161], ["Ga", 0.6667, 0.8333, 0.2161], ["Ga", 0.5, 0.0, 0.2161], ["Ga", 0.6667, 0.3333, 0.2161], ["Ga", 0.8333, 0.6667, 0.2161], ["Ga", 0.8333, 0.1667, 0.2161], ["N", 0.1667, 0.6667, 0.2295], ["N", 0.3333, 1.0, 0.2295], ["N", 0.1667, 0.1667, 0.2295], ["N", 0.3333, 0.5, 0.2295], ["N", 0.5, 0.8333, 0.2295], ["N", 0.5, 0.3333, 0.2295], ["N", 0.6667, 0.6667, 0.2295], ["N", 0.8333, 1.0, 0.2295], ["N", 0.6667, 0.1667, 0.2295], ["N", 0.8333, 0.5, 0.2295], ["N", 0.0, 0.8333, 0.2295], ["N", 1.0, 0.3333, 0.2295], ["H", 0.3333, 1.0, 0.2507], ["H", 0.1667, 0.1667, 0.2507], ["H", 0.3333, 0.5, 0.2507], ["H", 0.5, 0.8333, 0.2507], ["H", 0.6667, 0.6667, 0.2507], ["H", 0.6667, 0.1667, 0.2507], ["H", 0.8333, 0.5, 0.2507], ["H", 0.0, 0.8333, 0.2507], ["H", 1.0, 0.3333, 0.2507], ["O", 0.9723, 0.5445, 0.731], ["O", 0.1187, 0.4314, 0.9082], ["O", 0.8455, 0.6486, 0.6225], ["Nb", 0.5143, 0.4872, 0.7463], ["O", 0.0677, 0.7461, 0.6808], ["O", 0.8093, 0.4147, 0.8678], ["O", 0.4698, 0.4878, 0.6216], ["O", 0.7026, 0.8351, 0.9616], ["O", 0.6569, 0.5552, 0.67], ["O", 0.5342, 0.1235, 0.8659], ["O", 0.4626, 0.8079, 0.7209], ["Nb", 0.5269, 0.9947, 0.705], ["O", 0.7082, 0.8435, 0.7254], ["N", 0.5958, 0.0307, 0.7479], ["Nb", 0.6652, 0.1625, 0.9427], ["O", 0.0806, 0.5269, 0.8516], ["Hf", 0.061, 0.6523, 0.8234], ["Nb", 0.975, 0.4256, 0.7563], ["O", 0.4954, 0.6869, 0.6654], ["O", 0.661, 0.5547, 0.7762], ["O", 0.1744, 0.8176, 0.623], ["O", 0.3569, 0.6814, 0.6223], ["Nb", 0.702, 0.7196, 0.693], ["O", 0.7918, 0.1505, 0.9645], ["Nb", 0.6365, 0.2374, 0.7364], ["Nb", 0.6097, 0.8396, 0.757], ["N", 0.6889, 0.893, 0.6223], ["O", 0.2891, 0.056, 0.7712], ["O", 0.7965, 0.2589, 0.9108], ["Nb", 0.7873, 0.0814, 0.8915], ["N", 0.6892, 0.4604, 0.9185], ["O", 0.9296, 0.7589, 0.914], ["Nb", 0.1179, 0.3203, 0.705], ["O", 0.0427, 0.5198, 0.7904], ["O", 0.5263, 0.38, 0.8675], ["Nb", 0.5108, 0.3672, 0.9395], ["O", 0.6323, 0.9811, 0.6719], ["O", 0.3569, 0.3208, 0.753], ["Nb", 0.4739, 0.9381, 0.8766], ["O", 0.8715, 0.9992, 0.9092], ["Hf", 0.352, 0.6365, 0.6973], ["O", 0.3757, 0.8181, 0.8516], ["Nb", 0.3069, 0.8943, 0.7721], ["O", 0.9452, 0.5003, 0.9604], ["O", 0.0256, 0.5231, 0.6191], ["O", 0.3151, 0.8702, 0.9049], ["Nb", 0.1768, 0.725, 0.655], ["O", 0.8188, 0.8758, 0.6727], ["O", 0.6595, 0.9558, 0.8663], ["O", 0.647, 0.306, 0.9637], ["O", 0.9296, 0.234, 0.8695], ["O", 0.6122, 0.0092, 0.9143], ["Hf", 0.8675, 0.8728, 0.9409], ["O", 0.1752, 0.3735, 0.6222], ["O", 0.61, 0.4001, 0.7316], ["Nb", 0.5294, 0.8626, 0.6412], ["O", 0.3012, 0.4245, 0.6778], ["O", 0.645, 0.3502, 0.6213], ["O", 0.2082, 0.7831, 0.7429], ["O", 0.8248, 0.6898, 0.7127], ["Nb", 0.2443, 0.4545, 0.9365], ["Hf", 0.8629, 0.0394, 0.6466], ["Nb", 0.3358, 0.5037, 0.6418], ["O", 0.3138, 0.6131, 0.9588], ["O", 0.9968, 0.0316, 0.623], ["O", 0.996, 0.2816, 0.7369], ["O", 0.0156, 0.5966, 0.9057], ["O", 0.9893, 0.2362, 0.6738], ["O", 0.5395, 0.4896, 0.9673], ["Nb", 0.8164, 0.719, 0.7864], ["O", 0.3563, 0.1894, 0.9612], ["Hf", 0.0248, 0.748, 0.7222], ["O", 0.1512, 0.3237, 0.9628], ["Hf", 0.3158, 0.0134, 0.9383], ["N", 0.8594, 0.4332, 0.6651], ["O", 0.1891, 0.2082, 0.7114], ["Nb", 0.7488, 0.496, 0.6455], ["N", 0.6921, 0.1902, 0.7057], ["O", 0.7884, 0.3228, 0.7649], ["O", 0.1858, 0.8594, 0.9612], ["O", 0.1233, 0.9594, 0.7234], ["Nb", 0.1105, 0.8055, 0.8951], ["Nb", 0.6205, 0.3146, 0.8827], ["O", 0.4783, 0.9762, 0.6216], ["O", 0.3517, 0.8258, 0.6749], ["Nb", 0.2794, 0.1208, 0.7339], ["O", 0.4892, 0.0193, 0.9608], ["O", 0.8935, 0.6754, 0.817], ["O", 0.0123, 0.0035, 0.9639], ["N", 0.1674, 0.5461, 0.6666], ["O", 0.5022, 0.1946, 0.9178], ["O", 0.8655, 0.2094, 0.6247], ["O", 0.5085, 0.5806, 0.7133], ["O", 0.3777, 0.4087, 0.9221], ["O", 0.2174, 0.4977, 0.7242], ["N", 0.4263, 0.0978, 0.7197], ["Nb", 0.8724, 0.574, 0.9343], ["Nb", 0.9829, 0.3926, 0.6482], ["O", 0.1694, 0.9852, 0.9089], ["O", 0.2242, 0.803, 0.8049], ["O", 0.0908, 0.7886, 0.858], ["O", 0.9557, 0.7682, 0.7621], ["O", 0.4932, 0.6516, 0.7638], ["Nb", 0.9766, 0.4176, 0.8805], ["O", 0.8445, 0.6838, 0.9623], ["O", 0.7496, 0.8501, 0.7846], ["N", 0.5006, 0.9398, 0.7694]]}, "structure_after_r2scan": {"lattice_angstrom": [[9.567, 5.524, 0.0], [-9.567, 5.524, 0.0], [0.0, 0.0, 48.063]], "sites_fractional": [["Ga", 0.0045, 0.5055, 0.5826], ["Ga", 0.166, 0.832, 0.5854], ["Ga", 0.9978, 0.0014, 0.5856], ["Ga", 0.1655, 0.3378, 0.5833], ["Ga", 0.3338, 0.6692, 0.583], ["Ga", 0.334, 0.1691, 0.5774], ["Ga", 0.4985, 0.5014, 0.583], ["Ga", 0.6709, 0.8401, 0.5837], ["Ga", 0.4994, 0.999, 0.5836], ["Ga", 0.6653, 0.3329, 0.5831], ["Ga", 0.8348, 0.6656, 0.5846], ["Ga", 0.8361, 0.1711, 0.5851], ["N", 0.1698, 0.6714, 0.5696], ["N", 0.3315, 0.0003, 0.5708], ["N", 0.1659, 0.169, 0.5713], ["N", 0.3328, 0.5021, 0.5697], ["N", 0.5008, 0.8339, 0.5696], ["N", 0.5004, 0.3358, 0.5694], ["N", 0.6685, 0.6687, 0.5716], ["N", 0.837, 0.0064, 0.5701], ["N", 0.6667, 0.1665, 0.5713], ["N", 0.8335, 0.4991, 0.5702], ["N", 0.0006, 0.8354, 0.572], ["N", 0.9997, 0.3359, 0.5701], ["Ga", 0.1674, 0.6673, 0.5295], ["Ga", 0.3329, 0.9979, 0.5294], ["Ga", 0.1644, 0.1667, 0.5295], ["Ga", 0.3331, 0.5007, 0.5295], ["Ga", 0.5002, 0.8329, 0.5296], ["Ga", 0.5015, 0.3351, 0.5287], ["Ga", 0.6675, 0.6676, 0.5303], ["Ga", 0.8337, 0.0012, 0.5299], ["Ga", 0.6673, 0.1664, 0.5302], ["Ga", 0.8338, 0.5002, 0.5297], ["Ga", 0.0001, 0.8336, 0.5307], ["Ga", 0.9993, 0.3333, 0.5297], ["N", 0.0, 0.5, 0.5164], ["N", 0.1667, 0.8333, 0.5164], ["N", 0.0, 0.0, 0.5164], ["N", 0.1667, 0.3333, 0.5164], ["N", 0.3333, 0.6667, 0.5164], ["N", 0.3333, 0.1667, 0.5164], ["N", 0.5, 0.5, 0.5164], ["N", 0.6667, 0.8333, 0.5164], ["N", 0.5, 0.0, 0.5164], ["N", 0.6667, 0.3333, 0.5164], ["N", 0.8333, 0.6667, 0.5164], ["N", 0.8333, 0.1667, 0.5164], ["Ga", 0.0, 0.5, 0.4757], ["Ga", 0.1667, 0.8333, 0.4757], ["Ga", 0.0, 0.0, 0.4757], ["Ga", 0.1667, 0.3333, 0.4757], ["Ga", 0.3333, 0.6667, 0.4757], ["Ga", 0.3333, 0.1667, 0.4757], ["Ga", 0.5, 0.5, 0.4757], ["Ga", 0.6667, 0.8333, 0.4757], ["Ga", 0.5, 0.0, 0.4757], ["Ga", 0.6667, 0.3333, 0.4757], ["Ga", 0.8333, 0.6667, 0.4757], ["Ga", 0.8333, 0.1667, 0.4757], ["N", 0.1667, 0.6667, 0.4624], ["N", 0.3333, 1.0, 0.4624], ["N", 0.1667, 0.1667, 0.4624], ["N", 0.3333, 0.5, 0.4624], ["N", 0.5, 0.8333, 0.4624], ["N", 0.5, 0.3333, 0.4624], ["N", 0.6667, 0.6667, 0.4624], ["N", 0.8333, 1.0, 0.4624], ["N", 0.6667, 0.1667, 0.4624], ["N", 0.8333, 0.5, 0.4624], ["N", 0.0, 0.8333, 0.4624], ["N", 1.0, 0.3333, 0.4624], ["Ga", 0.1667, 0.6667, 0.4217], ["Ga", 0.3333, 1.0, 0.4217], ["Ga", 0.1667, 0.1667, 0.4217], ["Ga", 0.3333, 0.5, 0.4217], ["Ga", 0.5, 0.8333, 0.4217], ["Ga", 0.5, 0.3333, 0.4217], ["Ga", 0.6667, 0.6667, 0.4217], ["Ga", 0.8333, 1.0, 0.4217], ["Ga", 0.6667, 0.1667, 0.4217], ["Ga", 0.8333, 0.5, 0.4217], ["Ga", 0.0, 0.8333, 0.4217], ["Ga", 1.0, 0.3333, 0.4217], ["N", 0.0, 0.5, 0.4083], ["N", 0.1667, 0.8333, 0.4083], ["N", 0.0, 0.0, 0.4083], ["N", 0.1667, 0.3333, 0.4083], ["N", 0.3333, 0.6667, 0.4083], ["N", 0.3333, 0.1667, 0.4083], ["N", 0.5, 0.5, 0.4083], ["N", 0.6667, 0.8333, 0.4083], ["N", 0.5, 0.0, 0.4083], ["N", 0.6667, 0.3333, 0.4083], ["N", 0.8333, 0.6667, 0.4083], ["N", 0.8333, 0.1667, 0.4083], ["Ga", 0.0, 0.5, 0.3676], ["Ga", 0.1667, 0.8333, 0.3676], ["Ga", 0.0, 0.0, 0.3676], ["Ga", 0.1667, 0.3333, 0.3676], ["Ga", 0.3333, 0.6667, 0.3676], ["Ga", 0.3333, 0.1667, 0.3676], ["Ga", 0.5, 0.5, 0.3676], ["Ga", 0.6667, 0.8333, 0.3676], ["Ga", 0.5, 0.0, 0.3676], ["Ga", 0.6667, 0.3333, 0.3676], ["Ga", 0.8333, 0.6667, 0.3676], ["Ga", 0.8333, 0.1667, 0.3676], ["N", 0.1667, 0.6667, 0.3543], ["N", 0.3333, 1.0, 0.3543], ["N", 0.1667, 0.1667, 0.3543], ["N", 0.3333, 0.5, 0.3543], ["N", 0.5, 0.8333, 0.3543], ["N", 0.5, 0.3333, 0.3543], ["N", 0.6667, 0.6667, 0.3543], ["N", 0.8333, 1.0, 0.3543], ["N", 0.6667, 0.1667, 0.3543], ["N", 0.8333, 0.5, 0.3543], ["N", 0.0, 0.8333, 0.3543], ["N", 1.0, 0.3333, 0.3543], ["H", 0.3333, 1.0, 0.3331], ["H", 0.1667, 0.1667, 0.3331], ["H", 0.3333, 0.5, 0.3331], ["H", 0.5, 0.8333, 0.3331], ["H", 0.6667, 0.6667, 0.3331], ["H", 0.6667, 0.1667, 0.3331], ["H", 0.8333, 0.5, 0.3331], ["H", 0.0, 0.8333, 0.3331], ["H", 1.0, 0.3333, 0.3331], ["Ga", 0.994, 0.4986, 0.9983], ["Ga", 0.1666, 0.8328, 0.9986], ["Ga", 0.0028, 0.9999, 0.0012], ["Ga", 0.1647, 0.3295, 0.0015], ["Ga", 0.3318, 0.6597, 0.997], ["Ga", 0.3348, 0.1679, 1.0], ["Ga", 0.5047, 0.4998, 0.0033], ["Ga", 0.6707, 0.8331, 0.9981], ["Ga", 0.497, 0.9979, 0.9997], ["Ga", 0.664, 0.3288, 0.002], ["Ga", 0.8325, 0.6664, 0.0012], ["Ga", 0.8316, 0.163, 0.0022], ["N", 0.1663, 0.6632, 0.0111], ["N", 0.3325, 0.9996, 0.0131], ["N", 0.1692, 0.1666, 0.0139], ["N", 0.3337, 0.4977, 0.0132], ["N", 0.4985, 0.8291, 0.0107], ["N", 0.4991, 0.3296, 0.0149], ["N", 0.6688, 0.6692, 0.0143], ["N", 0.8347, 0.9989, 0.0139], ["N", 0.6637, 0.1617, 0.0145], ["N", 0.8302, 0.4981, 0.0136], ["N", 0.0017, 0.831, 0.0137], ["N", 0.9984, 0.3344, 0.0127], ["Ga", 0.1668, 0.6664, 0.0528], ["Ga", 0.3332, 0.0, 0.0537], ["Ga", 0.1674, 0.1665, 0.0543], ["Ga", 0.3333, 0.5004, 0.054], ["Ga", 0.4999, 0.8325, 0.0528], ["Ga", 0.4995, 0.3321, 0.0549], ["Ga", 0.6678, 0.6681, 0.0544], ["Ga", 0.8332, 0.9992, 0.0542], ["Ga", 0.6656, 0.1656, 0.0546], ["Ga", 0.8332, 0.5001, 0.0542], ["Ga", 0.0008, 0.833, 0.054], ["Ga", 0.9997, 0.3341, 0.0539], ["N", 0.0, 0.5, 0.0674], ["N", 0.1667, 0.8333, 0.0674], ["N", 0.0, 0.0, 0.0674], ["N", 0.1667, 0.3333, 0.0674], ["N", 0.3333, 0.6667, 0.0674], ["N", 0.3333, 0.1667, 0.0674], ["N", 0.5, 0.5, 0.0674], ["N", 0.6667, 0.8333, 0.0674], ["N", 0.5, 0.0, 0.0674], ["N", 0.6667, 0.3333, 0.0674], ["N", 0.8333, 0.6667, 0.0674], ["N", 0.8333, 0.1667, 0.0674], ["Ga", 0.0, 0.5, 0.1081], ["Ga", 0.1667, 0.8333, 0.1081], ["Ga", 0.0, 0.0, 0.1081], ["Ga", 0.1667, 0.3333, 0.1081], ["Ga", 0.3333, 0.6667, 0.1081], ["Ga", 0.3333, 0.1667, 0.1081], ["Ga", 0.5, 0.5, 0.1081], ["Ga", 0.6667, 0.8333, 0.1081], ["Ga", 0.5, 0.0, 0.1081], ["Ga", 0.6667, 0.3333, 0.1081], ["Ga", 0.8333, 0.6667, 0.1081], ["Ga", 0.8333, 0.1667, 0.1081], ["N", 0.1667, 0.6667, 0.1214], ["N", 0.3333, 1.0, 0.1214], ["N", 0.1667, 0.1667, 0.1214], ["N", 0.3333, 0.5, 0.1214], ["N", 0.5, 0.8333, 0.1214], ["N", 0.5, 0.3333, 0.1214], ["N", 0.6667, 0.6667, 0.1214], ["N", 0.8333, 1.0, 0.1214], ["N", 0.6667, 0.1667, 0.1214], ["N", 0.8333, 0.5, 0.1214], ["N", 0.0, 0.8333, 0.1214], ["N", 1.0, 0.3333, 0.1214], ["Ga", 0.1667, 0.6667, 0.1621], ["Ga", 0.3333, 1.0, 0.1621], ["Ga", 0.1667, 0.1667, 0.1621], ["Ga", 0.3333, 0.5, 0.1621], ["Ga", 0.5, 0.8333, 0.1621], ["Ga", 0.5, 0.3333, 0.1621], ["Ga", 0.6667, 0.6667, 0.1621], ["Ga", 0.8333, 1.0, 0.1621], ["Ga", 0.6667, 0.1667, 0.1621], ["Ga", 0.8333, 0.5, 0.1621], ["Ga", 0.0, 0.8333, 0.1621], ["Ga", 1.0, 0.3333, 0.1621], ["N", 0.0, 0.5, 0.1754], ["N", 0.1667, 0.8333, 0.1754], ["N", 0.0, 0.0, 0.1754], ["N", 0.1667, 0.3333, 0.1754], ["N", 0.3333, 0.6667, 0.1754], ["N", 0.3333, 0.1667, 0.1754], ["N", 0.5, 0.5, 0.1754], ["N", 0.6667, 0.8333, 0.1754], ["N", 0.5, 0.0, 0.1754], ["N", 0.6667, 0.3333, 0.1754], ["N", 0.8333, 0.6667, 0.1754], ["N", 0.8333, 0.1667, 0.1754], ["Ga", 0.0, 0.5, 0.2161], ["Ga", 0.1667, 0.8333, 0.2161], ["Ga", 0.0, 0.0, 0.2161], ["Ga", 0.1667, 0.3333, 0.2161], ["Ga", 0.3333, 0.6667, 0.2161], ["Ga", 0.3333, 0.1667, 0.2161], ["Ga", 0.5, 0.5, 0.2161], ["Ga", 0.6667, 0.8333, 0.2161], ["Ga", 0.5, 0.0, 0.2161], ["Ga", 0.6667, 0.3333, 0.2161], ["Ga", 0.8333, 0.6667, 0.2161], ["Ga", 0.8333, 0.1667, 0.2161], ["N", 0.1667, 0.6667, 0.2295], ["N", 0.3333, 1.0, 0.2295], ["N", 0.1667, 0.1667, 0.2295], ["N", 0.3333, 0.5, 0.2295], ["N", 0.5, 0.8333, 0.2295], ["N", 0.5, 0.3333, 0.2295], ["N", 0.6667, 0.6667, 0.2295], ["N", 0.8333, 1.0, 0.2295], ["N", 0.6667, 0.1667, 0.2295], ["N", 0.8333, 0.5, 0.2295], ["N", 0.0, 0.8333, 0.2295], ["N", 1.0, 0.3333, 0.2295], ["H", 0.3333, 1.0, 0.2507], ["H", 0.1667, 0.1667, 0.2507], ["H", 0.3333, 0.5, 0.2507], ["H", 0.5, 0.8333, 0.2507], ["H", 0.6667, 0.6667, 0.2507], ["H", 0.6667, 0.1667, 0.2507], ["H", 0.8333, 0.5, 0.2507], ["H", 0.0, 0.8333, 0.2507], ["H", 1.0, 0.3333, 0.2507], ["O", 0.9592, 0.5184, 0.731], ["O", 0.1254, 0.4271, 0.9086], ["O", 0.8361, 0.6318, 0.6222], ["Nb", 0.5001, 0.4644, 0.7452], ["O", 0.0618, 0.7202, 0.6799], ["O", 0.8174, 0.41, 0.8674], ["O", 0.4639, 0.4744, 0.6207], ["O", 0.7059, 0.833, 0.9613], ["O", 0.6447, 0.5374, 0.669], ["O", 0.5431, 0.1245, 0.8655], ["O", 0.4505, 0.7903, 0.7205], ["Nb", 0.5152, 0.9791, 0.7047], ["O", 0.6959, 0.8216, 0.7245], ["N", 0.5825, 0.013, 0.7479], ["Nb", 0.6689, 0.159, 0.942], ["O", 0.0882, 0.5199, 0.8518], ["Hf", 0.044, 0.63, 0.8238], ["Nb", 0.9433, 0.3968, 0.7578], ["O", 0.4818, 0.6673, 0.6644], ["O", 0.642, 0.5295, 0.7756], ["O", 0.1708, 0.8123, 0.6232], ["O", 0.3449, 0.6685, 0.6223], ["Nb", 0.6942, 0.7027, 0.6931], ["O", 0.795, 0.1483, 0.9643], ["Nb", 0.6077, 0.213, 0.7346], ["Nb", 0.597, 0.8196, 0.7568], ["N", 0.6785, 0.8782, 0.622], ["O", 0.2673, 0.0231, 0.7703], ["O", 0.804, 0.2543, 0.9108], ["Nb", 0.7927, 0.0766, 0.8912], ["N", 0.6964, 0.4569, 0.9184], ["O", 0.9344, 0.7548, 0.914], ["Nb", 0.1021, 0.3008, 0.7058], ["O", 0.0113, 0.4922, 0.7918], ["O", 0.5364, 0.381, 0.8653], ["Nb", 0.5143, 0.3612, 0.939], ["O", 0.6245, 0.9655, 0.671], ["O", 0.3468, 0.2959, 0.7525], ["Nb", 0.4811, 0.9386, 0.8755], ["O", 0.8731, 0.9899, 0.9088], ["Hf", 0.3471, 0.6195, 0.6978], ["O", 0.3846, 0.826, 0.8493], ["Nb", 0.2941, 0.8686, 0.7722], ["O", 0.9495, 0.4972, 0.9607], ["O", 0.0346, 0.5233, 0.6205], ["O", 0.3181, 0.8652, 0.9037], ["Nb", 0.1673, 0.7013, 0.653], ["O", 0.808, 0.8574, 0.6717], ["O", 0.6649, 0.9521, 0.8659], ["O", 0.6484, 0.3008, 0.9635], ["O", 0.9347, 0.227, 0.8693], ["O", 0.6157, 0.0068, 0.914], ["Hf", 0.8714, 0.868, 0.9409], ["O", 0.1686, 0.3619, 0.6216], ["O", 0.596, 0.3863, 0.7281], ["Nb", 0.5189, 0.8498, 0.6411], ["O", 0.293, 0.3943, 0.676], ["O", 0.6349, 0.3337, 0.6207], ["O", 0.1973, 0.7584, 0.7428], ["O", 0.8185, 0.6687, 0.7105], ["Nb", 0.2506, 0.4511, 0.9367], ["Hf", 0.8517, 0.0236, 0.6472], ["Nb", 0.3304, 0.4853, 0.6426], ["O", 0.3196, 0.6112, 0.9587], ["O", 0.9861, 0.0191, 0.623], ["O", 0.9799, 0.266, 0.7369], ["O", 0.0203, 0.5934, 0.9055], ["O", 0.9745, 0.2161, 0.6732], ["O", 0.5408, 0.4861, 0.9665], ["Nb", 0.7989, 0.6928, 0.7862], ["O", 0.3578, 0.1831, 0.9608], ["Hf", 0.0153, 0.7226, 0.7215], ["O", 0.1554, 0.3194, 0.9628], ["Hf", 0.3193, 0.0087, 0.9373], ["N", 0.8528, 0.4177, 0.6638], ["O", 0.1656, 0.1828, 0.7121], ["Nb", 0.7378, 0.4792, 0.6454], ["N", 0.6818, 0.1762, 0.7051], ["O", 0.7573, 0.3005, 0.7646], ["O", 0.191, 0.8566, 0.9609], ["O", 0.1064, 0.9321, 0.7224], ["Nb", 0.1146, 0.7996, 0.8944], ["Nb", 0.6265, 0.3158, 0.8822], ["O", 0.4727, 0.966, 0.6209], ["O", 0.3421, 0.8056, 0.6727], ["Nb", 0.261, 0.0956, 0.7335], ["O", 0.493, 0.0148, 0.9604], ["O", 0.8787, 0.6568, 0.8172], ["O", 0.016, 0.9996, 0.9637], ["N", 0.1602, 0.521, 0.6679], ["O", 0.505, 0.1901, 0.9174], ["O", 0.8598, 0.1982, 0.6238], ["O", 0.5002, 0.5638, 0.7117], ["O", 0.3803, 0.4028, 0.9216], ["O", 0.2199, 0.4721, 0.7239], ["N", 0.4044, 0.0736, 0.7171], ["Nb", 0.879, 0.5718, 0.9342], ["Nb", 0.9791, 0.3755, 0.6487], ["O", 0.1723, 0.9799, 0.9084], ["O", 0.2076, 0.7717, 0.8043], ["O", 0.0879, 0.7785, 0.8575], ["O", 0.9331, 0.7346, 0.7608], ["O", 0.4793, 0.6321, 0.7617], ["Nb", 0.9829, 0.4113, 0.8807], ["O", 0.8478, 0.6814, 0.9623], ["O", 0.735, 0.8251, 0.7836], ["N", 0.4914, 0.9214, 0.7686]]}, "definitions": "The barrier for holes is the channel's valence edge less the insulator's, and that for electrons is the insulator's conduction edge less the channel's. By our own rule, the glass's valence edge passes over one filled level for every 20 anions, which in oxides usually puts it 0.2 to 0.7 eV under the highest, and with nitrogen can put it further. Its conduction edge passes over up to as many empty levels that are spread over fewer than ten atoms.", "run_times": ["r²SCAN and HSE06 on the channel's crystal (4 atoms): 11 s on 16 vCPUs (Intel Xeon).", "melt, quench and vibrations of the glass with PET-MAD, 6 runs (99 atoms): 2,273 to 2,550 s each on 4 vCPUs (AMD EPYC).", "r²SCAN relaxation of the glass in the DFT code, 6 runs (99 atoms): 196 to 606 s each on 16 vCPUs (AMD EPYC, Intel Xeon).", "levels of the glass in the DFT code, once with HSE06 and twice with dielectric-dependent PBE0, 6 runs (99 atoms): 346 to 867 s each on 16 vCPUs (AMD EPYC, Intel Xeon).", "melt and quench of the insulator on the channel with PET-MAD, 10 runs (275 atoms): 604 to 2,128 s each on 16 vCPUs (AMD EPYC, Intel Xeon).", "r²SCAN relaxation of the stack in the DFT code, 10 runs (365 atoms): 422 to 1,528 s each on 16 vCPUs (AMD EPYC, Intel Xeon)."]}